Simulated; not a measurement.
{"formula": "KUTaS6", "space_group": "P312", "property": "refractive index and optical absorption", "method": {"name": "r²SCAN+rVV10 by independent particles, moved to HSE06's gap, without excitons, local fields, phonons or spin–orbit coupling", "program": "dft", "known_error": "In our tests on 54 crystals with direct gaps over 1.2 eV, it missed the refractive index measured below the gap by 3% on average, while Abbe numbers were about a quarter too high, and absorption near the edge was often only half the measured."}, "notes": ["With an empty 5f shell, the real absorption can begin far under HSE06's gap. UO₃'s begins about 1 eV under it (Wei et al., Chem. Sci. 16, 6744, 2025), and uranyl salts absorb from 2.5 eV (Skrodzki et al., Sci. Rep. 8, 11629, 2018), though our HSE06 gives UO₂F₂ a gap of 5.0 eV. If p, d or f levels of uranium form a band edge, spin–orbit coupling mixes them, which can brighten a weak or forbidden transition, though not one that parity forbids, and can shrink the spread between polarisations. r²SCAN+rVV10 misplaces the f levels of uranium, so the transitions from or to them are unreliable.", "The onsets share the error of HSE06's gap. In our three tests on gaps that end in an empty f level, HSE06 without spin–orbit coupling lay 0 to 1.1 eV above the measured optical gap.", "The remaining notes are on the crystal's structure and ground state.", "The gap in r²SCAN+rVV10 is typically 20 to 30% too narrow, by our tests.", "With spin–orbit coupling a gap in r²SCAN+rVV10 is usually too narrow, so it needn't be nearer the real one than the gap without."], "caution": "Some of these results are doubtful; see the notes after them.", "structure": {"cell": {"a": 6.481, "c": 6.747}, "sites": [["K", "1a", 0, 0, 0], ["U", "1d", "1/3", "2/3", 0.5], ["Ta", "1f", "2/3", "1/3", 0.5], ["S", "6l", 0.3883, 0.012, 0.2847]], "relaxed_in": "r²SCAN+rVV10", "starting_structure": "a calculated one from the Alexandria database"}, "values": {"refractive_index_at_long_wavelengths": 2.71, "electronic_permittivity": 7.32, "refractive_index_at_589_nm": 3.4, "refractive_index_at_589_nm_by_polarisation": {"across c": 3.74, "along c": 2.6}, "birefringence_at_long_wavelengths": 0.399, "birefringence_at_589_nm": 1.14, "abbe_number": null, "onset_of_direct_absorption_at_1_per_μm_eV": 1.87, "onset_above_band_gap_eV": 0.14, "onset_of_direct_absorption_at_10_per_μm_eV": 2.3, "direct_absorption_at_589_nm_per_μm": 2.6, "efficiency_of_an_ideal_solar_cell_0.5_μm_thick_by_direct_absorption_percent": 23.0}, "ground_state": {"method": "r²SCAN+rVV10", "program": "dft", "energy_above_hull_meV_per_atom": 92, "magnetic_order": "none"}, "notes_on_the_results": {"notes": ["Every transition is moved up by 0.58 eV, which makes the least direct gap 1.78 eV, as in HSE06. The band gap in HSE06 is 1.73 eV, and without phonons nothing is absorbed between the two.", "The transition across r²SCAN+rVV10's least direct gap, at K, is forbidden or nearly so: its Kane energy 2|p|²/m is under 0.01 eV. No transition at that point up to 3.0 eV higher has a mean Kane energy of 1 eV.", "Some polarisation reaches 1 per μm at 1.84 eV, and at 1.97 eV all of them do, a spread of 0.13 eV. By axis, it is first reached at 1.97 eV across c and 1.84 eV along c.", "Up to 9 eV, the mean ε₂, smoothed by 0.1 eV, has peaks of 12 at 2.7 eV, 5.0 at 6.0 eV, 4.9 at 6.9 eV and 5.4 at 8.7 eV.", "Light of 589 nm lies above the direct gap, so the index there is the real part of a complex one, which we haven't tested and which can change fast with the wavelength. The mean index rises by 1.0242 from 656 to 486 nm, for an Abbe number of 2.4, which doesn't count, since the crystal absorbs at or near those wavelengths.", "Sunlight (AM1.5G) offers 21.7 mA/cm² above the band gap of 1.73 eV, of which a film 500 nm thick on a mirror, with no reflection at its front, absorbs 17.5 by direct transitions. With only the radiative loss of a perfect absorber with that gap, a film's efficiency would be 23.0%.", "Spin–orbit coupling, which is left out, narrows the least direct gap by 0.26 eV, and may move the onsets by as much. The absorption at 589 nm could then be much stronger."]}, "run_times": {"this_property": ["HSE06 single point with band energies (9 atoms, 81 k-points, bands at 4 k-points): 3.1 min on 16 vCPUs (Intel Xeon).", "r²SCAN+rVV10 single point with independent-particle optics (9 atoms, 81 k-points, 98 bands, k·p interpolation between the k-points): 83 s on 4 vCPUs (Intel Xeon).", "r²SCAN+rVV10 single point with independent-particle optics (9 atoms, 81 k-points, 1 k-point for the optics, 32 empty bands): 71 s on 4 vCPUs (Intel Xeon).", "Together these used 61 vCPU-minutes."]}}